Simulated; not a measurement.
{"formula": "KCd2MnBr8", "space_group": "P-1", "property": "refractive index and optical absorption", "method": {"name": "r²SCAN+U+rVV10 by independent particles, moved to HSE06's gap, without excitons, local fields, phonons or spin–orbit coupling", "program": "dft", "known_error": "We have no test on magnets, and in our tests on 54 other crystals with direct gaps over 1.2 eV, it missed the refractive index measured below the gap by 3% on average."}, "notes": ["HSE06 can hold up moments and open a false gap in a compound that is really a metal, as many with one d electron or a mixed valence are.", "The onsets share the error of HSE06's gap. We have no test on such magnets, and in our tests on 44 magnetic insulators of 3d metals HSE06 missed the measured gap by 0.7 eV on average.", "Coordinates of k are in the reciprocal axes of the conventional cell.", "The remaining notes are on the crystal's structure and ground state.", "In our tests on five chlorides and bromides, the gap in r²SCAN with a U was up to 1.5 eV too narrow.", "r²SCAN+U+rVV10 can choose the wrong magnetic order, or give one to a crystal that really has none."], "caution": "Some of these results are doubtful; see the notes after them.", "values": {"refractive_index_at_long_wavelengths": 2.35, "electronic_permittivity": 5.64, "refractive_index_at_589_nm": 1.4, "refractive_index_at_589_nm_by_polarisation": {"at 47° from c": 0.95, "at 30° from b": 1.37, "at 44° from c": 1.87}, "birefringence_at_long_wavelengths": 0.76, "birefringence_at_589_nm": 0.922, "abbe_number": null, "onset_of_direct_absorption_at_1_per_μm_eV": 0.97, "onset_above_band_gap_eV": 0.09, "onset_of_direct_absorption_at_10_per_μm_eV": 1.13, "direct_absorption_at_589_nm_per_μm": 13, "efficiency_of_an_ideal_solar_cell_0.5_μm_thick_by_direct_absorption_percent": 27.1}, "structure": {"cell": {"a": 6.593, "b": 6.544, "c": 9.159, "alpha": 81.62, "beta": 87.66, "gamma": 70.92}, "sites": [["K", "1a", 0, 0, 0], ["Cd", "2i", 0.3798, 0.362, 0.283], ["Mn", "1b", 0, 0, 0.5], ["Br", "2i", 0.1854, 0.7201, 0.7122], ["Br", "2i", 0.2401, 0.2169, 0.5373], ["Br", "2i", 0.2797, 0.7823, 0.3017], ["Br", "2i", 0.3173, 0.3002, 0.025]], "relaxed_in": "r²SCAN+U+rVV10 (U = 1.7 eV on Mn)", "starting_structure": "a calculated one from the Alexandria database"}, "ground_state": {"method": "r²SCAN+U+rVV10", "program": "dft", "energy_above_hull_meV_per_atom": 107, "magnetic_order": "ferromagnetic", "kind_of_order_is_decided_in_this_method": false}, "notes_on_the_results": {"notes": ["Every transition is moved up by 0.63 eV, which makes the least direct gap 0.97 eV, as in HSE06. The band gap in HSE06 is 0.88 eV, and without phonons nothing is absorbed between the two.", "The transition across r²SCAN+U+rVV10's least direct gap, at a point near k = (0.25, 0.12, −0.21), is weak: its Kane energy 2|p|²/m is 0.05 eV, as a mean over polarisations. No transition at that point up to 3.0 eV higher has a mean Kane energy of 1 eV.", "The polarisations' onsets lie close together: their spread, from where one reaches 1 per μm to where all do, is 0.07 eV.", "Up to 8 eV, the mean ε₂, smoothed by 0.1 eV, has peaks of 5.2 at 1.2 eV and 2.7 at 5.7 eV.", "Light of 589 nm lies above the direct gap, so the index there is the real part of a complex one, which we haven't tested and which can change fast with the wavelength. The mean index doesn't rise from 656 nm to 486, where it is 1.84 and 1.74, so it has no Abbe number.", "The mean indices, the absorption, its onsets and the efficiency are from n and k averaged over the three principal polarisations, whose permittivities are the eigenvalues of the complex tensor. The electronic permittivity is the mean of those eigenvalues in the static limit, and so needn't be the mean index squared. At 589 nm the three polarisations have indices of 0.96, 1.36 and 1.87, and coefficients 4πk/λ of 27, 10 and 1.4 per μm. Where the polarisations differ much, a real film or powder can be far from their mean, depending on its grains' size and orientation. Strong transitions at lower photon energies push at least one polarisation's ε₁ near or below zero there. Local fields and those transitions' lifetimes would move and weaken that resonance, so the values at this wavelength are only rough.", "Sunlight (AM1.5G) offers 52.1 mA/cm² above the band gap of 0.88 eV, of which a film 500 nm thick on a mirror, with no reflection at its front, absorbs 49.4 by direct transitions. With only the radiative loss of a perfect absorber with that gap, a film's efficiency would be 27.1%. That is as uncertain as the absorption near the edge.", "The shift exceeds the gap that it corrects, so the strength of the absorption near the edge is uncertain. Where that absorption is strong, the index is uncertain too, even at long wavelengths. In a magnet one shift for all transitions is crude, and those within an ion's own shell, which colour many such crystals, are missing.", "The remaining notes are on the crystal's structure and ground state.", "The magnetic order is undecided, since the lowest states are too close to rank with confidence.", "The gap depends on the order: in r²SCAN+U+rVV10 and on the same k-points, another state, with opposed spins and no net moment, has a gap that is 0.09 eV wider."]}, "run_times": {"this_property": ["HSE06 single point with band energies, 4 runs (12 atoms, 24 k-points, spin-polarised): from 48 s (bands at 8 k-points) to 62 s (bands at 15 k-points) on 16 vCPUs (Intel Xeon), summing to 3.7 min.", "PBEsol+U single point, 2 runs (12 atoms, 8 k-points, spin-polarised): 14 to 15 s each on 4 vCPUs (Intel Xeon).", "PBEsol+U search for the lowest filling of the orbitals (12 atoms, 8 k-points, spin-polarised, light settings): 15 s on 4 vCPUs (Intel Xeon).", "r²SCAN+U+rVV10 single point with independent-particle optics (12 atoms, 120 k-points, 132 bands, k·p interpolation between the k-points, spin-polarised): 1.9 min on 16 vCPUs (Intel Xeon).", "r²SCAN+U+rVV10 single point with independent-particle optics (12 atoms, 120 k-points, 1 k-point for the optics, 22 empty bands, spin-polarised): 1.9 min on 16 vCPUs (Intel Xeon).", "Together these used 2.0 vCPU-hours."]}}